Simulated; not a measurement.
{"material": "amorphous Si₈₄Ca₁₆ oxynitride with 72% N", "family": "silicate glasses and oxynitrides", "design": {"base": "Si", "second": "Ca", "second_percent": 16, "third": null, "third_percent": 0, "fourth": null, "fourth_percent": 0, "nitrogen": 72}, "nominal_atomic_percent": {"Ca": 6.8, "N": 41.4, "O": 16.1, "Si": 35.7}, "method": "One cell of this glass, which learned potentials quenched from the melt and DFT then relaxed. One cell's values scatter about the glass's. Springs kept the hot anions from pairing. So fast a quench leaves more disorder than a real glass has, and the composition may really crystallise or unmix. VASP then calculated the cells in r²SCAN+rVV10 at one k-point, without spin. A cell counts as relaxed if no force is over 0.15 eV/Å. A learned potential proposes how the ions follow a strain or a field, and directions in which it slides are pinned. That can leave one cell's modulus a fifth too high. The moduli are Voigt's averages, an upper bound. Neighbours are counted within 1.32 times the cation's usual distance to its three nearest anions, and their means are over the cations. The mean bond length averages each kind of bond's median. The formation energy is from the elements' crystals and molecules, whose runs had their own cutoff and k-meshes, with no correction. The electrons' responses are plain r²SCAN's. The spectrum is of independent electrons on a finer mesh, with the empty bands raised by HSE06's shift. Tauc's line is fitted where α is 30,000 to 200,000 per cm, and no gap is given where it ends well below the cells' lowest transitions. The index is at 633 nm, from ε∞ in a finite field, with that spectrum's dispersion.", "check_against_measurements": {"summary": "Against measurements on dense films and bulk glasses of oxides and oxynitrides, this method's mean error, and its root-mean-square error in a change, were: density 1% low and 5% (45 cases); Young's modulus 18% low and 21% (29 cases); index 1% high and 3% (34 cases); dielectric constant κ 3% low and 37% (76 cases); Tauc gap 13% low and 23% (31 cases, and 1 with no value). Over amorphous materials of all sorts, they were 1% high and 2% for 50 bond lengths, and 1% high and 13% for 53 coordination numbers. No formation energy or thermal conductivity was compared.", "properties": {"density": {"bar": "met", "least_change_taken_as_resolved": "12%"}, "Young's modulus": {"bar": "missed, with an error in a change of 21% (23% among films), against a bar of 11% and 64% for predicting no change", "least_change_taken_as_resolved": "26%"}, "refractive index": {"bar": "missed, with an error in a change of 4.1% among films, against a bar of 3.5% and 19% for predicting no change", "least_change_taken_as_resolved": "7%"}, "dielectric constant κ": {"bar": "missed, with an error in a change of 37% (45% among films), against a bar of 15% and 90% for predicting no change", "least_change_taken_as_resolved": "45%"}, "Tauc gap": {"bar": "missed, with an error in a change of 23%, against a bar of 9% and 39% for predicting no change", "least_change_taken_as_resolved": "26%"}, "mean bond length": {"bar": "missed, with an error in a change of 2.7% among films, against a bar of 2% and 22% for predicting no change", "least_change_taken_as_resolved": "4%"}, "mean coordination number": {"bar": "missed, with an error in a change of 13% (15% among films), against a bar of 10% and 69% for predicting no change", "least_change_taken_as_resolved": "17%"}}}, "atoms_in_the_cell": {"Ca": 7, "N": 40, "O": 17, "Si": 35}, "density_g_per_cm3": 2.86, "youngs_modulus_gpa": 174.638, "mean_coordination": 4.333, "mean_bond_length_angstrom": 1.884, "formation_energy_ev_per_atom": -1.665, "bulk_modulus_gpa": 118.681, "shear_modulus_gpa": 69.591, "failures": [], "structure_from_the_learned_potential": {"cubic_cell_side_angstrom": 10.679, "positions_angstrom": {"Ca": [[4.536, 8.546, 9.28], [2.066, 5.163, 9.444], [5.54, 7.26, 4.787], [9.5, 10.547, 7.68], [7.192, 5.393, 8.846], [10.428, 5.069, 6.924], [9.625, 10.329, 3.944]], "N": [[4.557, 8.305, 6.549], [0.647, 8.685, 4.127], [1.607, 9.018, 9.74], [9.265, 8.2, 10.015], [0.571, 6.64, 0.496], [7.784, 7.114, 4.609], [7.044, 4.049, 6.961], [4.266, 1.71, 3.837], [6.619, 7.465, 9.965], [2.23, 2.713, 2.124], [4.556, 2.884, 6.277], [3.385, 3.299, 10.241], [5.583, 0.051, 5.495], [8.728, 2.506, 0.006], [1.825, 0.221, 3.114], [0.14, 0.43, 5.851], [7.538, 1.178, 7.337], [6.606, 6.149, 2.153], [0.439, 3.198, 9.479], [3.986, 6.436, 3.114], [7.132, 1.905, 4.982], [1.627, 0.854, 8.135], [1.135, 8.932, 7.037], [4.819, 3.729, 2.555], [9.168, 5.219, 9.866], [1.945, 2.169, 5.103], [4.645, 5.653, 6.283], [4.297, 5.778, 0.643], [0.092, 9.184, 1.513], [1.958, 3.764, 7.298], [2.197, 6.821, 5.526], [4.959, 10.54, 8.149], [9.632, 2.957, 6.165], [8.272, 9.624, 5.734], [2.905, 4.366, 4.517], [7.967, 8.183, 1.84], [0.375, 6.67, 8.493], [3.028, 10.52, 5.813], [2.457, 8.326, 1.706], [2.99, 7.047, 8.344]], "O": [[6.423, 1.38, 9.876], [1.311, 5.819, 3.007], [2.195, 0.817, 0.094], [4.994, 4.655, 8.656], [7.515, 9.86, 8.889], [10.669, 1.326, 1.406], [10.393, 0.337, 9.782], [10.582, 4.201, 1.257], [6.229, 3.856, 0.04], [4.377, 1.353, 1.199], [10.477, 2.033, 3.71], [10.043, 7.291, 5.951], [8.576, 10.533, 0.835], [9.438, 6.069, 2.651], [8.001, 7.573, 7.553], [5.093, 8.269, 1.281], [6.772, 1.941, 1.81]], "Si": [[6.462, 0.471, 8.528], [2.777, 0.785, 4.445], [1.381, 2.577, 8.321], [1.352, 0.056, 9.645], [3.318, 3.279, 3.319], [2.887, 3.378, 5.943], [0.126, 2.035, 5.35], [1.521, 7.891, 8.356], [6.58, 7.512, 0.989], [5.361, 4.314, 6.965], [1.358, 9.25, 2.776], [1.183, 8.247, 0.565], [7.041, 2.427, 0.241], [7.802, 8.274, 9.078], [1.524, 10.56, 6.645], [10.077, 6.629, 9.835], [0.965, 1.668, 2.605], [3.803, 7.298, 1.62], [7.92, 2.729, 6.379], [8.482, 7.922, 5.898], [5.089, 5.348, 2.183], [5.398, 1.769, 5.253], [8.043, 6.823, 2.994], [0.133, 5.672, 1.902], [3.627, 6.908, 6.772], [3.027, 2.109, 0.642], [2.555, 5.952, 4.077], [5.255, 2.076, 2.333], [9.16, 8.981, 0.907], [4.518, 9.957, 6.595], [7.232, 0.271, 5.837], [9.554, 1.046, 0.319], [0.866, 7.952, 5.582], [4.682, 4.329, 10.23], [9.892, 3.817, 10.453]]}}, "structure_relaxed_by_dft": {"cubic_cell_side_angstrom": 10.676, "positions_angstrom": {"Ca": [[4.561, 8.534, 9.228], [2.068, 5.165, 9.425], [5.551, 7.266, 4.79], [9.486, 10.518, 7.683], [7.162, 5.384, 8.888], [10.288, 5.052, 7.034], [9.641, 10.331, 3.954]], "N": [[4.568, 8.307, 6.571], [0.643, 8.67, 4.128], [1.611, 9.018, 9.735], [9.262, 8.202, 10.01], [0.568, 6.642, 0.496], [7.779, 7.104, 4.615], [7.064, 4.064, 6.975], [4.26, 1.708, 3.836], [6.627, 7.457, 9.97], [2.217, 2.722, 2.113], [4.566, 2.888, 6.273], [3.383, 3.289, 10.224], [5.585, 0.047, 5.478], [8.723, 2.51, 10.668], [1.807, 0.229, 3.115], [0.14, 0.434, 5.854], [7.546, 1.18, 7.342], [6.62, 6.139, 2.153], [0.441, 3.203, 9.466], [3.991, 6.428, 3.108], [7.137, 1.912, 4.992], [1.639, 0.849, 8.138], [1.13, 8.926, 7.032], [4.814, 3.727, 2.566], [9.174, 5.214, 9.828], [1.942, 2.181, 5.088], [4.672, 5.665, 6.279], [4.312, 5.774, 0.635], [0.087, 9.18, 1.512], [1.956, 3.765, 7.299], [2.218, 6.828, 5.521], [4.954, 10.554, 8.129], [9.632, 2.955, 6.171], [8.283, 9.623, 5.736], [2.919, 4.37, 4.523], [7.975, 8.178, 1.85], [0.381, 6.674, 8.489], [3.026, 10.526, 5.811], [2.458, 8.324, 1.706], [2.994, 7.042, 8.345]], "O": [[6.42, 1.375, 9.879], [1.334, 5.8, 2.994], [2.168, 0.824, 0.104], [4.985, 4.651, 8.645], [7.492, 9.849, 8.875], [10.643, 1.325, 1.404], [10.384, 0.332, 9.772], [10.575, 4.204, 1.245], [6.227, 3.858, 0.036], [4.372, 1.352, 1.196], [10.465, 2.031, 3.711], [10.042, 7.275, 5.958], [8.553, 10.53, 0.817], [9.451, 6.064, 2.663], [8.001, 7.571, 7.55], [5.107, 8.272, 1.28], [6.772, 1.952, 1.815]], "Si": [[6.456, 0.479, 8.524], [2.763, 0.79, 4.445], [1.397, 2.573, 8.321], [1.352, 0.053, 9.641], [3.297, 3.272, 3.319], [2.89, 3.387, 5.948], [0.128, 2.042, 5.35], [1.526, 7.892, 8.353], [6.591, 7.51, 0.997], [5.37, 4.313, 6.96], [1.355, 9.25, 2.778], [1.186, 8.251, 0.561], [7.041, 2.426, 0.242], [7.801, 8.269, 9.078], [1.521, 10.557, 6.648], [10.079, 6.633, 9.829], [0.951, 1.679, 2.594], [3.81, 7.302, 1.622], [7.925, 2.734, 6.383], [8.486, 7.916, 5.897], [5.098, 5.339, 2.181], [5.399, 1.77, 5.244], [8.051, 6.814, 2.997], [0.146, 5.673, 1.9], [3.629, 6.903, 6.77], [3.019, 2.108, 0.638], [2.569, 5.948, 4.078], [5.248, 2.079, 2.333], [9.152, 8.985, 0.906], [4.517, 9.964, 6.584], [7.233, 0.27, 5.836], [9.539, 1.046, 0.309], [0.869, 7.935, 5.579], [4.673, 4.327, 10.223], [9.894, 3.815, 10.441]]}}, "run_times": ["melt and quench on the learned potential PET-MAD-S 1.6 (with VASP's single points, to correct its pressure), 6 runs (97 to 101 atoms): 6,539 to 9,449 s each on 4 vCPUs (AMD EPYC).", "r²SCAN+rVV10 relaxation in VASP, 6 runs (97 to 101 atoms): 272 to 1,332 s each on 16 vCPUs (AMD EPYC, Intel Xeon).", "r²SCAN response to a field in VASP, 4 runs (97 to 101 atoms): 634 to 1,443 s each on 16 vCPUs (AMD EPYC, Intel Xeon).", "r²SCAN+rVV10 force constants in VASP, 4 runs (97 to 101 atoms): 523 to 775 s each on 16 vCPUs (AMD EPYC, Intel Xeon).", "r²SCAN+rVV10 elastic constants in VASP, 6 runs (97 to 101 atoms): 757 to 993 s each on 16 vCPUs (AMD EPYC, Intel Xeon).", "HSE06 levels in VASP, 4 runs (97 to 101 atoms): 93 to 197 s each on 16 vCPUs (AMD EPYC, Intel Xeon).", "r²SCAN optical spectrum in VASP, 4 runs (97 to 101 atoms): 432 to 641 s each on 16 vCPUs (AMD EPYC, Intel Xeon)."]}